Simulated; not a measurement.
{"molecule": "FeH", "what": "How iron monohydride ionises, takes up an electron and breaks into ions, in the gas", "formula": "HFe", "about": "Each species is calculated as one molecule in vacuum, in its lowest form found. Molecules are chosen to fill series, and some have never been made.", "series": ["The ions of MH, in the gas", "The ions of FeX, in the gas", "The ions of FeH(CO)ₙ, in the gas", "Ions by the loss of H from MH, in the gas", "Ions by the loss of X from FeX, in the gas", "Ions by the loss of H from FeH(CO)ₙ, in the gas"], "method": {"program": "PySCF 2.15.1, with density fitting. Our own code converges most of its orbitals, by direct minimisation, moves the atoms, and does some of its sums in a faster order.", "structures": "Relaxed in ωB97X-D3(BJ) and def2-TZVP (def2-SVP on C and H past 12 atoms), with core potentials beyond Kr, and with diffuse s and p functions for an anion. Differences of its forces gave the harmonic vibrations. Hirshfeld's charges and spins rest on spherical, spin-restricted Hartree–Fock atoms in their ground configurations, with fractional fillings.", "search": "A neutral's shapes, conformers and spins were searched with the learned potential OrbMol-v2, and then with DFT. Each ion was relaxed in its likely spins, first in def2-SVP, from the neutral's structure, from forms that the potential proposed and, with up to 8 atoms, from stretched and bent ones. It's the lowest form that any start reached, even if its bonds changed. Other isomers weren't searched for, and may lie lower.", "energies": "Differences of single points on those structures, with all electrons and scalar relativity (X2C), in x2c-TZVPPall with diffuse s, p and d functions (on H, x2c-TZVPall with a diffuse s). Each electronic state is the lowest found in ωB97X-D3(BJ), and the other methods start from it. Open shells are unrestricted, and so is a singlet where that was found to lower it. The main method is ωB97M-V, whose VV10 term is added after convergence, and B2GP-PLYP is a double hybrid. Each species has the spin that is lowest in ωB97M-V, unless all three other functionals put another lower. PBE0, and r²SCAN more so, tend to spread a hole or an extra electron too widely, which makes such ions too stable. An anion counts only if it holds its electron, in ωB97M-V and at its own structure, since the energy of one that doesn't depends on the basis.", "CCSD(T)": "On BHandHLYP's determinant of the same state, in x2c-QZVPPall with diffuse s to f functions (on H, x2c-TZVPPall with diffuse s and p). The empty orbitals are cut to the natural ones with fillings over about 10⁻⁴, and MP2 adds the rest. The valence is correlated, with the outer core of groups 1 to 12 and the filled d shell of groups 13 and 14. It isn't extrapolated to a complete basis.", "shared_terms": "Every method's value includes the same spin–orbit shift, from two-component X2C with Boettger's screening, in a split-valence basis, with 30% exact and 70% non-collinear Slater exchange, whose spin part is scaled where a transition metal's spin would otherwise change. In tests that scaling itself lowered a state by up to 0.14 eV (2% of an ionisation energy), and which states had it isn't recorded. The shift can also miss much of a degenerate level's lowering, which matters most in small radicals of heavy metals. Adiabatic values and thresholds are for 0 K, with the same unscaled zero-point energies. Vertical ones have none. An affinity is positive where the anion lies below the neutral."}, "checks_against_measurements": ["On 24 measured vertical ionisation energies of transition metals' compounds (d⁰ and d¹⁰ halides and oxides, metallocenes and two carbonyls), ωB97M-V is off by a mean of 0.22 eV (2.3%), which passes the limit of 5% that was set beforehand, as do its trends. It had no case like this one, so this counts as unchecked.", "On 23 measured adiabatic ionisation energies of transition metals' compounds (small oxides, carbonyls, Cp compounds and three monofluorides), ωB97M-V is off by a mean of 0.22 eV (2.9%), which passes the limit of 5% that was set beforehand, as do its trends. It had no case like this one, so this counts as unchecked.", "On 36 measured adiabatic electron affinities of transition metals' compounds (mostly oxides and carbonyls, with only two halides), ωB97M-V is off by a mean of 0.20 eV (9.8%), which passes the limit of 12% that was set beforehand, as do its trends. Its mean signed error is -5.6%, and its largest is 0.82 eV. Its differences between related molecules are 32% off, and 71 of the 72 that are clearly not zero have the right sign. The other methods' mean errors are PBE0-D3(BJ) 9.5% on 36, r²SCAN-D4 10.7% on 36, B2GP-PLYP-D3(BJ) 18.5% on 36, CCSD(T) 4.9% on 30.", "On 14 measured vertical detachment energies (two thirds of them of metal halides' closed-shell anions), ωB97M-V is off by a mean of 0.13 eV (2.7%), but that is too few to judge. It gave no value for 1 more. Its mean signed error is -2.0%, and its largest is 0.22 eV. Its differences between related molecules are 17% off, and 5 of the 5 that are clearly not zero have the right sign. The other methods' mean errors are PBE0-D3(BJ) 11.1% on 14, r²SCAN-D4 15.0% on 14, B2GP-PLYP-D3(BJ) 5.4% on 14, CCSD(T) 1.2% on 14.", "On 16 measured thresholds of dissociative ionisation (of halomethanes, three hydrides and three carbonyls), ωB97M-V is off by a mean of 0.25 eV (2.1%), which passes the limit of 3% that was set beforehand, as do its trends. It had no case like this one, so this counts as unchecked.", "Vertical affinities and the other thresholds have no check of their own."], "check_of_the_search": "120 of these molecules, of up to 25 atoms, were drawn at random and calculated again from other starts, with twice the search. Of 63 main-group ones, 59 kept their ionisation energies and adiabatic affinity within 0.05 eV (about 0.5% of an ionisation energy), and in 1 a value changed by over 0.2 eV or only one search found the ion. Of 57 with a transition metal, 54 kept their ionisation energies and adiabatic affinity within 0.05 eV (about 0.5% of an ionisation energy), and in none a value changed by over 0.2 eV or only one search found the ion.", "check_in_a_second_code": "Psi4 1.11 repeated ωB97M-V's single points for 56 small molecules drawn at random, from its own first guess and with no search for the electronic state. Of 99 adiabatic ionisation energies and affinities, 88 agree within 0.02 eV (about 0.2% of an ionisation energy, or 1% of an affinity), and 9 differ by over 0.1 eV. In 8 of those Psi4's total energies are the higher, as they would be if it stopped in a higher state. The median difference is 0.3 meV. ", "doubts": ["Some of these results are doubtful; see the notes after them."], "ionisation": {"vertical_ionisation_energy": {"eV": {"ωB97M-V": 7.61, "PBE0-D3(BJ)": 7.46, "r²SCAN-D4": 7.68, "B2GP-PLYP-D3(BJ)": 7.19, "CCSD(T)": 7.39}, "agreement": "They agree on its sign, and span 0.49 eV (6% of ωB97M-V's).", "of_which_eV": {"spin–orbit": 0.03}}, "adiabatic_ionisation_energy": {"eV": {"ωB97M-V": 7.62, "PBE0-D3(BJ)": 7.47, "r²SCAN-D4": 7.69, "B2GP-PLYP-D3(BJ)": 7.2, "CCSD(T)": 7.4}, "agreement": "They agree on its sign, and span 0.49 eV (6% of ωB97M-V's).", "of_which_eV": {"zero-point": 0.01, "spin–orbit": 0.03}}, "the_ion's_relaxation_from_the_neutral's_structure_in_ωB97M-V_eV": 0.0, "the_orbital_that_is_emptied_in_ωB97M-V": {"percent_on": {"Fe 4s": 55, "Fe 3d": 44}, "rms_radius_Å": 1.5, "without_that_electron_it_is_a": "quintet"}}, "attachment": {"vertical_electron_affinity": {"eV": {"ωB97M-V": 0.63, "PBE0-D3(BJ)": 0.76, "r²SCAN-D4": 0.87, "B2GP-PLYP-D3(BJ)": 0.78, "CCSD(T)": 0.87}, "agreement": "They agree on its sign, and span 0.24 eV (38% of ωB97M-V's).", "of_which_eV": {"spin–orbit": -0.03}}, "adiabatic_electron_affinity": {"eV": {"ωB97M-V": 0.69, "PBE0-D3(BJ)": 0.82, "r²SCAN-D4": 0.92, "B2GP-PLYP-D3(BJ)": 0.86, "CCSD(T)": 0.93}, "agreement": "They agree on its sign, and span 0.24 eV (35% of ωB97M-V's).", "of_which_eV": {"zero-point": 0.02, "spin–orbit": -0.03}}, "anion's_vertical_detachment_energy": {"eV": {"ωB97M-V": 0.76, "PBE0-D3(BJ)": 0.88, "r²SCAN-D4": 0.99, "B2GP-PLYP-D3(BJ)": 0.89, "CCSD(T)": 1.0}, "agreement": "They agree on its sign, and span 0.24 eV (32% of ωB97M-V's).", "of_which_eV": {"spin–orbit": -0.04}}, "the_ion's_relaxation_from_the_neutral's_structure_in_ωB97M-V_eV": -0.04, "the_extra_electron's_orbital_in_the_relaxed_anion_in_ωB97M-V": {"percent_on": {"Fe 4s": 46, "H 1s": 24, "beyond the free atoms' filled and partly filled shells": 28}, "rms_radius_Å": 2.3, "without_that_electron_it_is_a": "quartet"}}, "breaking": {"a_threshold_is": "The least energy that an electron has to bring, for two parts at rest in their lowest forms. An ion can appear later than that, since no barrier or rate of breaking is calculated, and attachment happens only at the molecule's resonances, which aren't calculated either. A negative threshold means that the step gives out energy. To break a bond into neutrals or an ion pair, an electron usually has to excite the molecule first, which can take several eV more than the energy given. Only the breaks that are listed were calculated, and another, such as one within a ligand or the loss of H2 or HX, may need less.", "breaks": [{"parts": [{"species": "Fe", "name": "iron atom", "spins": {"Fe": "quintet", "Fe⁺": "sextet", "Fe⁻": "quartet"}, "in_ωB97M-V_eV": {"adiabatic ionisation energy": 8.07, "adiabatic electron affinity": 0.11}}, {"species": "H", "name": "hydrogen atom", "spins": {"H": "doublet", "H⁺": "singlet", "H⁻": "singlet"}, "in_ωB97M-V_eV": {"adiabatic ionisation energy": 13.45, "adiabatic electron affinity": 0.76}}], "thresholds": [{"bond dissociation energy at 0 K": "FeH → Fe + H", "eV": {"ωB97M-V": 2.06, "PBE0-D3(BJ)": 2.01, "r²SCAN-D4": 2.31, "B2GP-PLYP-D3(BJ)": 1.52, "CCSD(T)": 1.77}, "agreement": "They agree on its sign, and span 0.79 eV (38% of ωB97M-V's).", "of_which_eV": {"zero-point": -0.11, "spin–orbit": 0.03}}, {"dissociative ionisation": "e⁻ + FeH → Fe⁺ + H + 2 e⁻", "eV": {"ωB97M-V": 10.13, "PBE0-D3(BJ)": 9.67, "r²SCAN-D4": 10.04, "B2GP-PLYP-D3(BJ)": 9.31, "CCSD(T)": 9.65}, "agreement": "They agree on its sign, and span 0.82 eV (8% of ωB97M-V's).", "of_which_eV": {"zero-point": -0.11, "spin–orbit": 0.03}, "dissociation_energy_of_FeH⁺_into_these_in_ωB97M-V_eV": 2.51}, {"dissociative ionisation": "e⁻ + FeH → Fe + H⁺ + 2 e⁻", "eV": {"ωB97M-V": 15.51, "PBE0-D3(BJ)": 15.65, "r²SCAN-D4": 15.91, "B2GP-PLYP-D3(BJ)": 15.09, "CCSD(T)": 15.38}, "agreement": "They agree on its sign, and span 0.82 eV (5% of ωB97M-V's).", "of_which_eV": {"zero-point": -0.11, "spin–orbit": 0.03}, "dissociation_energy_of_FeH⁺_into_these_in_ωB97M-V_eV": 7.89}, {"dissociative attachment": "e⁻ + FeH → Fe⁻ + H", "eV": {"ωB97M-V": 1.95, "PBE0-D3(BJ)": 1.78, "r²SCAN-D4": 1.84, "B2GP-PLYP-D3(BJ)": 1.45, "CCSD(T)": 1.85}, "agreement": "They agree on its sign, and span 0.50 eV (26% of ωB97M-V's).", "of_which_eV": {"zero-point": -0.11, "spin–orbit": 0.03}, "dissociation_energy_of_FeH⁻_into_these_in_ωB97M-V_eV": 2.64}, {"dissociative attachment": "e⁻ + FeH → Fe + H⁻", "eV": {"ωB97M-V": 1.3, "PBE0-D3(BJ)": 1.43, "r²SCAN-D4": 1.63, "B2GP-PLYP-D3(BJ)": 1.01, "CCSD(T)": 1.05}, "agreement": "They agree on its sign, and span 0.62 eV (48% of ωB97M-V's).", "of_which_eV": {"zero-point": -0.11, "spin–orbit": 0.03}, "dissociation_energy_of_FeH⁻_into_these_in_ωB97M-V_eV": 1.99}, {"ion pair": "e⁻ + FeH → Fe⁺ + H⁻ + e⁻", "eV": {"ωB97M-V": 9.37, "PBE0-D3(BJ)": 9.09, "r²SCAN-D4": 9.36, "B2GP-PLYP-D3(BJ)": 8.8, "CCSD(T)": 8.93}, "agreement": "They agree on its sign, and span 0.57 eV (6% of ωB97M-V's).", "of_which_eV": {"zero-point": -0.11, "spin–orbit": 0.03}}]}], "notes": ["In ωB97M-V the lowest dissociative ionisation here is e⁻ + FeH → Fe⁺ + H + 2 e⁻, at 10.13 eV. It's the lowest in the other methods too.", "In ωB97M-V the lowest dissociative attachment here is e⁻ + FeH → Fe + H⁻, at 1.30 eV. It's the lowest in the other methods too."]}, "structures": [{"species": "FeH", "spin": "quartet", "⟨S²⟩_in_ωB97M-V": 3.94, "spins_relaxed": ["doublet", "quartet", "sextet"], "starts_relaxed": {"by the learned potential": 30, "by DFT": 9}, "in_ωB97X-D3(BJ)": {"parts": [{"part": "Fe", "count": 1, "Hirshfeld_charge_e": 0.13, "Hirshfeld_spin": 2.99}, {"part": "H", "count": 1, "distances_Å": {"Fe–H": 1.578}, "Hirshfeld_charge_e": -0.13, "Hirshfeld_spin": 0.01}], "zero_point_energy_eV": 0.108, "harmonic_wavenumbers_cm⁻¹": "1743", "atoms_Å": "Fe 0.000 0.000 0.000; H -1.013 -1.196 -0.182"}}, {"species": "FeH⁺", "spin": "quintet", "⟨S²⟩_in_ωB97M-V": 6.01, "spins_relaxed": ["singlet", "triplet", "quintet", "septet"], "starts_relaxed": {"by DFT": 7}, "in_ωB97X-D3(BJ)": {"parts": [{"part": "Fe", "count": 1, "Hirshfeld_charge_e": 1.01, "Hirshfeld_spin": 3.91}, {"part": "H", "count": 1, "distances_Å": {"Fe–H": 1.571}, "Hirshfeld_charge_e": -0.01, "Hirshfeld_spin": 0.09}], "zero_point_energy_eV": 0.117, "harmonic_wavenumbers_cm⁻¹": "1893", "atoms_Å": "Fe 0.000 0.000 0.000; H -1.042 -1.168 -0.123"}}, {"species": "FeH⁻", "spin": "quintet", "⟨S²⟩_in_ωB97M-V": 6.03, "spins_relaxed": ["singlet", "triplet", "quintet"], "starts_relaxed": {"by DFT": 6}, "in_ωB97X-D3(BJ)": {"parts": [{"part": "Fe", "count": 1, "Hirshfeld_charge_e": -0.73, "Hirshfeld_spin": 3.92}, {"part": "H", "count": 1, "distances_Å": {"Fe–H": 1.703}, "Hirshfeld_charge_e": -0.27, "Hirshfeld_spin": 0.08}], "zero_point_energy_eV": 0.084, "harmonic_wavenumbers_cm⁻¹": "1361", "atoms_Å": "Fe 0.000 0.000 0.000; H -1.130 -1.267 -0.134"}}], "notes_on_the_results": {"doubts": ["ωB97M-V is 0.48 eV from CCSD(T) for e⁻ + FeH → Fe⁺ + H + 2 e⁻ (and over 0.35 eV for 1 more threshold), so the main value is unsure.", "In the reference determinant of CCSD(T), FeH is a mixture of spins (⟨S²⟩ is 4.38, against 3.75 for a pure quartet), which makes CCSD(T) and B2GP-PLYP-D3(BJ) less sure.", "The methods disagree on the spin of Fe⁺: the quartet is lower in ωB97M-V, by up to 0.13 eV. The relaxed Fe⁺ is taken as the sextet in every method.", "In the reference determinant of CCSD(T), FeH at the anion's structure is a mixture of spins (⟨S²⟩ is 4.48, against 3.75 for a pure quartet), which makes CCSD(T) and B2GP-PLYP-D3(BJ) less sure.", "In B2GP-PLYP-D3(BJ), FeH at the anion's structure slid away from the electronic state that it started in."]}, "run_times": ["search over shapes, conformers and spins, with the learned potential OrbMol-v2 (2 atoms): 11 s on 4 vCPUs (AMD EPYC).", "ωB97X-D3(BJ) relaxations of a neutral species, with its vibrations, and its single points in four functionals and with spin–orbit coupling, and its ions at that structure, its Hartree–Fock orbitals and its dipole in small fields, in PySCF, 3 runs (1 to 2 atoms): 6 to 147 s each on 4 vCPUs (AMD EPYC).", "CCSD(T) in a quadruple-zeta basis, in PySCF, 9 runs (1 to 2 atoms): 4 to 58 s each on 4 vCPUs (AMD EPYC).", "ωB97X-D3(BJ) relaxations of a cation, with its vibrations, and its single points in four functionals and with spin–orbit coupling, in PySCF, 3 runs (1 to 2 atoms): 4 to 60 s each on 4 vCPUs (AMD EPYC, Intel Xeon).", "ωB97X-D3(BJ) relaxations of an anion, with its vibrations, and its single points in four functionals and with spin–orbit coupling, in PySCF, 3 runs (1 to 2 atoms): 4 to 100 s each on 4 vCPUs (AMD EPYC)."]}